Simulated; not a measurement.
{"formula": "WO3", "space_group": "Pnma", "property": "band gap under pressure", "method": {"name": "r²SCAN, from cells of slightly less and more volume with the shape and atoms relaxed, at 0 K", "program": "dft", "known_error": "In our tests of r²SCAN on nine mostly stiff crystals without moments, the gap's dE/d ln V was on average 1.0 eV from the measured one and its dE/dP 7 meV per GPa, though a soft crystal's error per GPa can be many times that."}, "notes": ["The slopes leave out spin–orbit coupling, which can change them.", "The remaining notes are on the crystal's structure and ground state.", "The gap in r²SCAN is typically 20 to 30% too narrow, by our tests.", "With spin–orbit coupling a gap in r²SCAN is usually too narrow, so it needn't be nearer the real one than the gap without."], "caution": "Some of these results are doubtful; see the notes after them.", "structure": {"cell": {"a": 5.334, "b": 7.464, "c": 5.241}, "sites": [["W", "4a", 0, 0, 0], ["O", "4c", 0.0076, 0.25, 0.0678], ["O", "8d", 0.2207, 0.0341, 0.7195]], "relaxed_in": "r²SCAN", "starting_structure": "a calculated one from the Materials Project"}, "values": {"gap_slope_with_pressure_meV_per_GPa": 164, "gap_slope_with_log_volume_eV": -7.27, "least_direct_gap_slope_with_log_volume_eV": -7.63, "hydrostatic_bulk_modulus_GPa": 44.4}, "measured": ["Measured on WO3 (P21/c): bulk modulus 27 GPa."], "ground_state": {"method": "r²SCAN", "program": "dft", "energy_above_hull_meV_per_atom": 40, "band_gap_eV": 1.29, "band_gap_with_spin_orbit_eV": 1.17, "magnetic_order": "none"}, "notes_on_the_results": {"notes": ["With 2% less and more volume (steps of 0.02 in ln V), and the shape and atoms relaxed, the pressure changes by +0.95 and −0.83 GPa, which is a bulk modulus of 44.4 GPa. Each 1% of volume changes a by 0.23%, b by 0.30% and c by 0.48%.", "The r²SCAN gap changes by +142 meV when squeezed and by −149 meV when stretched, so dE/d ln V is −7.27 eV and dE/dP is 164.0 meV per GPa.", "The least direct gap changes by +150 meV when squeezed and by −155 meV when stretched, so its dE/d ln V is −7.63 eV and its dE/dP is 171.9 meV per GPa.", "Its elastic constants didn't settle whether the structure is mechanically stable, and these results are for it with its symmetry kept.", "The remaining notes are on the crystal's structure and ground state.", "The crystal lies 40 meV per atom above another structure of this formula, a measured one (COD 2106293) in space group P-1."]}, "run_times": {"this_property": ["r²SCAN relaxation in a fixed cell, 8 runs (16 atoms, 200 k-points): from 9 s (2 steps) to 13 s (4 steps) on 16 vCPUs (AMD EPYC), summing to 90 s.", "r²SCAN single point with band energies, 3 runs (16 atoms, 54 k-points, bands at 44 k-points): 11 to 18 s each on 4 vCPUs (AMD EPYC), summing to 46 s.", "Together these used 27 vCPU-minutes."]}}